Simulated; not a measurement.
{"formula": "Tl2BiNpO8", "space_group": "Cmmm", "property": "band gap", "method": {"name": "HSE06, without phonons or spin–orbit coupling", "program": "dft", "known_error": "We have no test on such magnets, and in our tests on four magnetic dioxides of actinides HSE06 missed the measured gap by 0.3 eV on average."}, "notes": ["Whether the gap is direct is judged in the zone of the magnetic cell, which is twice as large as the crystal's primitive cell and folds its bands.", "Spin–orbit coupling, which is left out, may narrow or close this gap.", "In our tests on 266 insulators with bismuth, it took 0.45 eV off the gap in the median, and up to 1.7.", "HSE06 with spin–orbit coupling isn't set up here for magnets.", "The remaining notes are on the crystal's structure and ground state.", "A partly filled 5f shell has several states in r²SCAN, and a calculation can end in one that is up to 0.1 eV per atom above the lowest, with another gap and another ranking of the magnetic orders.", "The ground state's moments on neptunium are the spins alone, without the orbital moments that spin–orbit coupling brings. The real moments on neptunium, and their order, may be quite different, or they may vanish.", "r²SCAN can give a metal moments that are too large, or that the real one lacks, and can choose the wrong order."], "caution": "The crystal's structure or ground state is in some doubt; see the notes after the results.", "structure": {"cell": {"a": 7.036, "b": 7.267, "c": 6.911}, "sites": [["Tl", "4k", 0, 0, 0.2514], ["Bi", "2b", 0.5, 0, 0], ["Np", "2c", 0.5, 0, 0.5], ["O", "4g", 0.1959, 0, 0], ["O", "4h", 0.2063, 0, 0.5], ["O", "8n", 0, 0.3155, 0.269]], "relaxed_in": "r²SCAN", "starting_structure": "a calculated one from the Alexandria database"}, "values": {"band_gap_eV": 0.48, "gap_type": "indirect", "least_direct_gap_eV": 0.66, "band_gap_with_spin_orbit_eV": null}, "ground_state": {"method": "r²SCAN", "program": "dft", "energy_above_hull_meV_per_atom": 79, "band_gap_eV": 0.0, "band_gap_with_spin_orbit_eV": 0.0, "magnetic_order": "antiferromagnetic"}, "notes_on_the_results": {"notes": ["The remaining notes are on the crystal's structure and ground state.", "r²SCAN puts the filled 5f levels of neptunium too high and the empty ones too low, which can close a gap. Such salts are usually insulators, so the real crystal may well have a gap.", "Spin–orbit coupling takes the ground state's density of states at the Fermi level from 0.08 to 0.11 per eV per atom."]}, "run_times": {"this_property": ["HSE06 single point with band energies, 2 runs (24 atoms, 48 k-points, spin-polarised): 9.7 min (bands at 6 k-points) and 22 min (bands at 5 k-points) on 16 vCPUs.", "HSE06 single point with band energies (24 atoms, 48 k-points, bands at 6 k-points, spin-polarised): 7.9 min on 32 vCPUs (Intel Xeon).", "PBEsol+U single point, 4 runs (24 atoms, 8 k-points, spin-polarised): 25 to 41 s each on 4 vCPUs (Intel Xeon), summing to 2.2 min.", "PBEsol+U search for the lowest filling of the orbitals (24 atoms, 8 k-points, spin-polarised, light settings): 20 s on 4 vCPUs (Intel Xeon).", "Together these used 13 vCPU-hours."]}}